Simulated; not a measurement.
{"formula": "Ru3Al2Sn", "space_group": "P4/mmm", "property": "electric field gradients and quadrupole couplings", "method": {"name": "r²SCAN", "program": "dft", "known_error": "In our tests on 74 crystals, 83 quadrupole couplings of various elements lay typically 10% from the measured ones, and within 25% four times in five, though small ones can be far off."}, "notes": ["The gradients are for atoms at rest. Vzz is the tensor's principal value of largest size. A coupling is the size of eQVzz/h, for the isotope's tabulated quadrupole moment Q (Stone, IAEA, INDC(NDS)-0833, 2021). A site's number counts its element's sites in the structure's order.", "Spin–orbit coupling is left out, which can move the gradients at and beside Sn. In our tests it moved some heavy elements' by next to nothing, and Bi's in Bi₂Se₃ by over half."], "caution": "Some of these results are doubtful; see the notes after them.", "values": {"sites": {"Ru1": {"Vzz_1e21_V_per_m2": -1.96, "asymmetry": 0.0, "isotope": "101Ru", "quadrupole_coupling_size_MHz": 21.8, "highest_NQR_line_MHz": 6.54}, "Ru2": {"Vzz_1e21_V_per_m2": 0.87, "asymmetry": 0.0, "isotope": "101Ru", "quadrupole_coupling_size_MHz": 9.67, "highest_NQR_line_MHz": 2.9}, "Al": {"Vzz_1e21_V_per_m2": 0.12, "asymmetry": 0.0, "Vzz_axis": "along c (towards a neighbouring Al)", "isotope": "27Al", "quadrupole_coupling_size_MHz": 0.436, "highest_NQR_line_MHz": 0.131}, "Sn": {"Vzz_1e21_V_per_m2": -1.97, "asymmetry": 0.0}}}, "structure": {"cell": {"a": 3.063, "c": 9.139}, "sites": [["Ru", "1a", 0, 0, 0], ["Ru", "2g", 0, 0, 0.3225], ["Al", "2h", 0.5, 0.5, 0.1569], ["Sn", "1d", 0.5, 0.5, 0.5]], "relaxed_in": "r²SCAN", "starting_structure": "a calculated one from the Alexandria database"}, "ground_state": {"method": "r²SCAN", "program": "dft", "energy_above_hull_meV_per_atom": 29, "magnetic_order": "none"}, "notes_on_the_results": {"notes": ["By Löwdin's projections, Al's p orbital along the axis of Vzz holds 0.71 electrons, and the two across it 0.71 each on average. These counts move charge from anions to cations, so they compare only between sites with like neighbours, and to about 0.03 electron. In our tests an imbalance of under 0.2 electron followed the gradient poorly.", "At Ru1, Ru2 and Sn, a coarser mesh of k-points may change the gradient by up to a quarter, or by 0.04 × 10²¹ V/m² where it is small."]}, "run_times": {"this_property": ["r²SCAN single point with electric field gradients (6 atoms, 4,704 k-points): 9 s on 16 vCPUs (AMD EPYC).", "r²SCAN single point with electric field gradients (6 atoms, 2,250 k-points): 15 s on 4 vCPUs (AMD EPYC).", "r²SCAN single point (6 atoms, 1,014 k-points): 11 s on 4 vCPUs (AMD EPYC).", "Together these used 4.1 vCPU-minutes."]}}